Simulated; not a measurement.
{"title": "First ligand exchange, on α-cristobalite SiO₂(101) with 4.9 single silanols per nm²: Si₂Cl₆ binds at O–H and loses Cl as HCl, helped by one H₂O from the gas, which passes the proton on", "sort": "first ligand exchange", "process": "Steps of this sort occur in a precursor's half-cycle of atomic layer deposition. These molecules and this surface are one of many combinations that were calculated for comparison, and need not be a working process.", "equation": "O–H* + Si₂Cl₆ + H₂O → O–Si(SiCl₃)Cl₂* + HCl + H₂O", "notation": "A star marks what is bound to the surface. SiCl₃ is trichlorosilyl. Energies from the gas include the helping molecule's own adsorption.", "surface": "α-cristobalite SiO₂(101) with 4.9 single silanols per nm²", "molecules": ["Si₂Cl₆, hexachlorodisilane (HCDS)", "H₂O, water", "HCl, hydrogen chloride"], "series": [{"series": "on α-cristobalite SiO₂(101) with 4.9 single silanols per nm²: a precursor of Si binds at O–H and loses Cl as HCl, helped by one H₂O from the gas, which passes the proton on", "what_changes": "the rest of the precursor", "here": "Si₂Cl₆"}, {"series": "on α-cristobalite SiO₂(101) with 4.9 single silanols per nm²: Si₂Cl₆ binds at O–H and loses Cl as HCl, with or without a helper, whose own adsorption counts in energies from the gas", "what_changes": "the helping molecule", "here": "one H₂O from the gas, which passes the proton on"}], "method": {"slab": "The slab was cut from the bulk crystal, with two sheets of tetrahedra. Its lowest layers are held at the bulk's places, and their cut bonds are capped with H. Its top was annealed with the learned potential PET-MAD-S 1.6, and r²SCAN+rVV10 then chose among several forms. The cell has r²SCAN+rVV10's own lattice constants. For this record DFT relaxed all but the 40 held atoms of the slab's 112 (Si₃₂H₁₆O₆₄), in a periodic cell of 12.86 by 12.86 Å at 99° (1.63 nm²) that is 27.5 Å high. Any DFT that went into making the slab beforehand, as for its lattice constants, was done in our DFT code, another plane-wave PAW code.", "dft": "Plane-wave PAW DFT in VASP 6.6.1, with a cutoff of 500 eV, the Γ point alone, Gaussian smearing of 0.01 eV and a dipole correction. Each gas is one molecule in a box, at the same cutoff. The PAW datasets are VASP's Cl_h, H_GW, O_GW_new and Si, whose projectors are applied in real space on slabs. Structures were converged on r²SCAN+rVV10's own forces, to 0.03 eV/Å unless a doubt says otherwise, by our optimiser, in which a learned potential only chooses the next point. Each energy is then a single point from a fresh start, with its total moment held at a whole number. Where a closed shell on a slab had orbitals that polarise easily, or a narrow gap, a start with opposed moments was tried too, and a triplet if that won, if the gap was narrow or, in r²SCAN+rVV10, if one atom had filled and empty levels close together. A molecule with a small gap was tried at other total moments. Other methods began from r²SCAN+rVV10's moments, and on a slab kept an open shell's total. The lowest state is given, and that search can miss a lower one. The values in HSE06-D3(BJ), rev-vdW-DF2 and RPBE are such single points on r²SCAN+rVV10's structures, and not those methods' own minima or saddles. RPBE has no dispersion term, so can put a state that dispersion binds, as it does a large adsorbed molecule, far too high. Short launches in RPBE start each run, seed its spins, and print the charges of r²SCAN+rVV10's orbitals, which they then hold still. Their energies and forces, of which VASP can warn, aren't used.", "search": "Paths were searched with the potential PET-MAD (PET-MAD-S 1.6, learned from r²SCAN without spin), with D3(BJ) added. From 4 choices of reacting atoms it relaxed 224 poses with the bonds half made, tried to climb from 35 of them to saddles, and drove the bonds from 20 other starts, and found 28 paths, repeats included. A second learned potential made 175 further searches for saddles and relaxed 200 poses of the adsorbed gas. The path that is given began as the second potential's proposal. 8 of the lowest paths were then tried in DFT. The record gives one that runs downhill from the gas if there is one, and otherwise the lowest, preferring those without side reactions. Each saddle has a negative curvature in DFT, and was followed down on both sides. A lower path, or another reaction altogether, may exist. Any barrier between the gas and the path's start wasn't searched for in DFT.", "clusters": "A value “on a cluster” is the slab's in HSE06-D3(BJ), plus the named method's less HSE06-D3(BJ)'s on H6Cl6O2Si3, which is cut from each structure around the reacting atoms, with H on its 3 cut bonds. A gas is its own cluster. Those runs are PySCF's, all-electron and scalar-relativistic (X2C), with density fitting and no counterpoise correction. The functionals are in x2c-TZVPPall with added diffuse functions, and the VV10 and rVV10 terms are evaluated on densities that were converged without them. Whatever the cluster leaves out, such as most of a molecule's binding by dispersion, stays the hybrid's. As a test of the cut, the change from r²SCAN+rVV10 to HSE06-D3(BJ) in the barrier differs by 0.10 eV between cluster and slab, or 18% of that value. In six other cases, ωB97M-V's values on a cluster lay a mean 0.07 eV (6%) from its values on the whole slab in our DFT code, mostly binding more, and 0.19 eV (25%) for one adsorption.", "zero_point_terms": "They are harmonic, from the vibrations of 14 atoms at and around the reacting bonds, with all the others held. Each is for r²SCAN+rVV10's own states, and needn't suit a method whose value is between others. DFT's are from central differences of 0.03 Å, which soften the turning of an X–H, so that a free H₂'s or HF's reads up to about 200i cm⁻¹. "}, "known_errors": ["This sort of step missed our check against measurements. Against 4 measured apparent activation energies, of silanes with silica's OH and of water with Al–CH₃, with zero-point terms added, r²SCAN+rVV10 was off by 0.27 eV on average (31% of their mean size), and too low in 2. On the same structures the error was 0.26 eV (30%) in HSE06-D3(BJ), 0.28 eV (33%) in rev-vdW-DF2, 0.48 eV (56%) in RPBE. Of 5 differences over 0.3 eV between those cases, r²SCAN+rVV10 had the right sign in 3, and was off by 0.45 eV (55%) on average. One reference was measured in supercritical CO₂, and one is our slope through two measured rates. No barrier of a metal precursor, or on a nitride, was checked. As a rough test of energies, one molecule's ligand exchanges in r²SCAN+rVV10 released this share of a whole cycle's measured heat, which includes the film's condensation: 72% for Al₂O₃. These checks, and any counts of repeated searches, are from calculations in our DFT code, another code. On our DFT code's structures for 81 cases, VASP's barriers and energies differed from that code's by a mean 0.016 eV in r²SCAN+rVV10 (1.4% of their mean size), by 0.009 eV or less in HSE06-D3(BJ) and RPBE (under 1%), and by 0.031 eV in rev-vdW-DF2 (3%). In the 38 quickest of 64 cases that were repeated whole, r²SCAN+rVV10's values differed by a median 0.013 eV (1%). But three of those searches ended with another path or site, and had values up to fourfold, or 1.5 eV, apart.", "In 97 random steps of this kind, searched with one potential, a second search with twice the tries found a path more than 0.1 eV lower, or one with no barrier, in 16, where barriers averaged 0.9 eV. Three slower ones hadn't ended, and neither search can find a mechanism that wasn't among its routes.", "In our DFT code, a finer k-mesh moved barriers and reaction energies by under 0.01 eV on average (under 1%), and by 0.17 eV at most.", "Energies are electronic ones, extrapolated to no smearing, with no zero-point, thermal or entropy terms and no spin–orbit coupling. They hold for this slab and coverage, and the slab's size wasn't varied for this case."], "reacting_bonds": {"site_and_mechanism": "at an OH bonded to one Si, with that group's own hydrogen, with H₂O passing the proton on", "bonds_to_form": ["H109–O121", "H122–Cl118", "Si113–O105"], "bonds_to_break": ["O121–H122", "O105–H109", "Si113–Cl118"]}, "outcome": "Three saddles were found on the path. The path's largest rise is from the path's end to the products apart.", "values": [{"quantity": "barrier", "definition": "The energy of saddle 2 less that of the adsorbed complex. It's the path's largest rise from a minimum to a later saddle. The path itself starts 0.22 eV above the latter, and no barrier between those two was calculated.", "eV": {"r²SCAN+rVV10": 0.53, "HSE06-D3(BJ)": 0.57, "rev-vdW-DF2": 0.53, "RPBE": 0.67, "ωB97M-V on a cluster": 0.54}, "agreement": "The slab's 3 methods with dispersion span 0.04 eV, or 8% of r²SCAN+rVV10's value.", "zero_point_term_to_add_eV": {"r²SCAN+rVV10": 0.0}}, {"quantity": "saddle's energy from the gas", "definition": "The energy of saddle 2 less that of the reactants apart. It's negative where the saddle lies below the gas's level.", "eV": {"r²SCAN+rVV10": -0.88, "HSE06-D3(BJ)": -0.89, "rev-vdW-DF2": -0.74, "RPBE": 0.82, "ωB97M-V on a cluster": -0.89}, "agreement": "The slab's 3 methods with dispersion agree on the sign, and span 0.15 eV, or 17% of r²SCAN+rVV10's value. RPBE, without dispersion, has the opposite sign to r²SCAN+rVV10.", "zero_point_term_to_add_eV": {"r²SCAN+rVV10": 0.14}}, {"quantity": "reverse barrier", "definition": "The energy of saddle 2 less that of the path's end. It's the largest such rise on the way back from the path's end.", "eV": {"r²SCAN+rVV10": 0.69, "HSE06-D3(BJ)": 0.72, "rev-vdW-DF2": 0.67, "RPBE": 1.11, "ωB97M-V on a cluster": 0.69}, "agreement": "The slab's 3 methods with dispersion span 0.05 eV, or 7% of r²SCAN+rVV10's value.", "zero_point_term_to_add_eV": {"r²SCAN+rVV10": 0.09}}, {"quantity": "largest rise", "definition": "Each method's own largest rise from one state to a later one, between the reactants and the products, among the states that it calculated. In r²SCAN+rVV10 it's from the path's end to the products apart.", "eV": {"r²SCAN+rVV10": 1.02, "HSE06-D3(BJ)": 0.95, "rev-vdW-DF2": 0.94, "RPBE": 0.82, "ωB97M-V on a cluster": 0.87}, "agreement": "The slab's 3 methods with dispersion span 0.08 eV, or 8% of r²SCAN+rVV10's value.", "zero_point_term_to_add_eV": {"r²SCAN+rVV10": -0.15}}, {"quantity": "adsorption energy", "definition": "The energy of the adsorbed complex less that of the reactants apart. It's negative where the gas binds, before it reacts. Only places near the reacting sites were searched.", "eV": {"r²SCAN+rVV10": -1.42, "HSE06-D3(BJ)": -1.46, "rev-vdW-DF2": -1.27, "RPBE": 0.14, "ωB97M-V on a cluster": -1.43}, "agreement": "The slab's 3 methods with dispersion agree on the sign, and span 0.19 eV, or 13% of r²SCAN+rVV10's value. RPBE, without dispersion, has the opposite sign to r²SCAN+rVV10.", "zero_point_term_to_add_eV": {"r²SCAN+rVV10": 0.14}}, {"quantity": "reaction energy", "definition": "The energy of the products apart less that of the reactants apart. It's negative where the step releases energy. The surface after was relaxed from this path's end, and may not be in its lowest form.", "eV": {"r²SCAN+rVV10": -0.55, "HSE06-D3(BJ)": -0.66, "rev-vdW-DF2": -0.47, "RPBE": 0.03, "ωB97M-V on a cluster": -0.71}, "agreement": "The slab's 3 methods with dispersion agree on the sign, and span 0.19 eV, or 35% of r²SCAN+rVV10's value.", "zero_point_term_to_add_eV": {"r²SCAN+rVV10": -0.1}}, {"quantity": "reaction energy to the lowest product found", "definition": "The same equation's energy, to the lowest product of a separate search over sites and conformers, which a learned potential proposed and DFT relaxed. No path to that product was calculated. This case's series take this value. Its route or site, before it relaxed: at an OH bonded to one Si, with that group's own hydrogen, with H₂O passing the proton on. In it O105 is bonded to Si113 and Si81; Si113 is bonded to O105, Cl119, Cl120 and Si115. It's the lower of the two in r²SCAN+rVV10, but in RPBE the product of the plain reaction energy lies lower.", "eV": {"r²SCAN+rVV10": -0.64, "HSE06-D3(BJ)": -0.76, "rev-vdW-DF2": -0.56, "RPBE": 0.13}, "agreement": "The slab's 3 methods with dispersion agree on the sign, and span 0.20 eV, or 31% of r²SCAN+rVV10's value. RPBE, without dispersion, has the opposite sign to r²SCAN+rVV10."}, {"quantity": "reaction energy before anything leaves", "definition": "The energy of the path's end less that of the reactants apart.", "eV": {"r²SCAN+rVV10": -1.57, "HSE06-D3(BJ)": -1.61, "rev-vdW-DF2": -1.42, "RPBE": -0.29, "ωB97M-V on a cluster": -1.58}, "agreement": "The slab's 3 methods with dispersion agree on the sign, and span 0.19 eV, or 12% of r²SCAN+rVV10's value. RPBE, without dispersion, has the same sign as r²SCAN+rVV10.", "zero_point_term_to_add_eV": {"r²SCAN+rVV10": 0.05}}, {"quantity": "desorption energy of what leaves", "definition": "The energy of the products apart less that of the path's end. It includes the surface's relaxation afterwards, and no barrier to it was searched for.", "eV": {"r²SCAN+rVV10": 1.02, "HSE06-D3(BJ)": 0.95, "rev-vdW-DF2": 0.94, "RPBE": 0.33, "ωB97M-V on a cluster": 0.87}, "agreement": "The slab's 3 methods with dispersion agree on the sign, and span 0.08 eV, or 8% of r²SCAN+rVV10's value. RPBE, without dispersion, has the same sign as r²SCAN+rVV10.", "zero_point_term_to_add_eV": {"r²SCAN+rVV10": -0.15}}], "rate_constants": {"about": "log₁₀ of rates in s⁻¹ over one saddle at one site, by harmonic transition-state theory. Each takes its method's energies, and r²SCAN+rVV10's quantum vibrations of the atoms that the zero-point terms cover, with those under 50 cm⁻¹ raised to that. The spread is that of the methods with dispersion. It isn't the whole error, since tunnelling, other paths, anharmonic motion and the other atoms' entropy are left out. None is given where a barrier is too low for the theory, or from a molecule that the method binds by under 3kT. They haven't been checked against measurements, and aren't rates of growth or etching.", "tables": [{"of": "From the adsorbed complex over saddle 2. The molecule can desorb instead, so this doesn't rank gases by how readily they react. The products lie above this saddle, so the whole step can be far slower.", "rates": [{"celsius": 100, "log10_per_second": {"r²SCAN+rVV10": 4.1, "HSE06-D3(BJ)": 3.7, "rev-vdW-DF2": 4.2, "RPBE": null, "ωB97M-V on a cluster": 4.0}, "spread_in_decades": 0.5}, {"celsius": 200, "log10_per_second": {"r²SCAN+rVV10": 5.5, "HSE06-D3(BJ)": 5.1, "rev-vdW-DF2": 5.6, "RPBE": null, "ωB97M-V on a cluster": 5.4}, "spread_in_decades": 0.5}, {"celsius": 300, "log10_per_second": {"r²SCAN+rVV10": 6.4, "HSE06-D3(BJ)": 6.1, "rev-vdW-DF2": 6.4, "RPBE": null, "ωB97M-V on a cluster": 6.3}, "spread_in_decades": 0.3}, {"celsius": 400, "log10_per_second": {"r²SCAN+rVV10": 7.0, "HSE06-D3(BJ)": 6.8, "rev-vdW-DF2": 7.0, "RPBE": null, "ωB97M-V on a cluster": 6.9}, "spread_in_decades": 0.2}]}, {"of": "Backwards from the path's end over saddle 2. The molecule can desorb instead, so this doesn't rank gases by how readily they react.", "rates": [{"celsius": 100, "log10_per_second": {"r²SCAN+rVV10": 0.1, "HSE06-D3(BJ)": -0.4, "rev-vdW-DF2": 0.2, "RPBE": -5.7, "ωB97M-V on a cluster": 0.1}, "spread_in_decades": 0.6}, {"celsius": 200, "log10_per_second": {"r²SCAN+rVV10": 2.2, "HSE06-D3(BJ)": 1.8, "rev-vdW-DF2": 2.3, "RPBE": -2.4, "ωB97M-V on a cluster": 2.1}, "spread_in_decades": 0.5}, {"celsius": 300, "log10_per_second": {"r²SCAN+rVV10": 3.5, "HSE06-D3(BJ)": 3.2, "rev-vdW-DF2": 3.6, "RPBE": -0.2, "ωB97M-V on a cluster": 3.5}, "spread_in_decades": 0.4}, {"celsius": 400, "log10_per_second": {"r²SCAN+rVV10": 4.5, "HSE06-D3(BJ)": 4.2, "rev-vdW-DF2": 4.5, "RPBE": null, "ωB97M-V on a cluster": 4.4}, "spread_in_decades": 0.3}]}]}, "notes": ["Where two minima follow each other on the path, the saddle between them wasn't located. They can differ in conformation or in bonding.", "HSE06-D3(BJ)'s exact exchange is on VASP's coarser grid (PRECFOCK = Fast). "], "states": {"about": "All of these are r²SCAN+rVV10's, unless a key names another method. An atom's number is its place in the cell, and a bonded neighbour is any atom within about 1.3 times the sum of the covalent radii, which at a saddle can be a mere contact. Energies count from the surface before the step, with any arriving gas far away. An imaginary wavenumber is from DFT's curvature along a direction that the optimiser's model gave, so its size is roughly a lower limit. Stiff vibrations are the harmonic ones above 1300 cm⁻¹, of the atoms around the reacting bonds alone. A slab's gap and edges are those of the whole thin slab at its k-points, surface states and underside included, so they aren't the material's own. Where a molecule has no bound empty level, its LUMO is a state of its box. The dipole is the whole cell's, and is positive where its positive end is on top. Bader's charges are from VASP's smooth valence density, in basins that critic2 found, and in tests lay up to 0.23 e from those of our DFT code (about 6% of Si's, and 10% of H's). Bader's charges are left out where their basins were doubtful, and on a slab with covalent bonds between like atoms, where their signs can mislead. Hirshfeld's are on another scale, and are usually several times smaller. ", "in_order": [{"state": "the surface before the step", "is": "a minimum", "lengths_Å": {"O105–H109": 0.96}, "stiff_vibrations_per_cm": [3773], "bonded_neighbours_Å": {"O105": "H109 0.96, Si81 1.63", "H109": "O105 0.96"}, "bader_charges_e": {"O105": -1.49, "H109": 0.69}, "hirshfeld_charges_e": {"O105": -0.28, "H109": 0.17}, "gap_eV": {"r²SCAN+rVV10": 6.71, "HSE06-D3(BJ)": 7.75}, "band_edges_from_the_vacuum_eV": {"r²SCAN+rVV10": {"highest_filled": -8.31, "lowest_empty": -1.6}, "HSE06-D3(BJ)": {"highest_filled": -9.2, "lowest_empty": -1.44}}, "dipole_e_Å": -0.1}, {"state": "the first arriving gas", "is": "a molecule of Si₂Cl₆", "lengths_Å": {"Si113–Cl118": 2.03}, "bonded_neighbours_Å": {"Si113": "Cl120 2.03, Cl118 2.03, Cl119 2.03, Si115 2.33", "Cl118": "Si113 2.03"}, "hirshfeld_charges_e": {"Si113": 0.26, "Cl118": -0.09}, "homo_lumo_gap_eV": {"r²SCAN+rVV10": 6.09, "HSE06-D3(BJ)": 6.83}}, {"state": "the second arriving gas", "is": "a molecule of H₂O", "lengths_Å": {"O121–H122": 0.96}, "stiff_vibrations_per_cm": [1629, 3778, 3882], "bonded_neighbours_Å": {"O121": "H122 0.96, H123 0.96", "H122": "O121 0.96"}, "bader_charges_e": {"O121": -1.25, "H122": 0.62}, "hirshfeld_charges_e": {"O121": -0.31, "H122": 0.15}, "homo_lumo_gap_eV": {"r²SCAN+rVV10": 7.19, "HSE06-D3(BJ)": 7.95}}, {"state": "the adsorbed complex", "is": "a minimum off the path, the lowest that was found with the gas whole, which may lie at another site", "energy_eV": -1.42, "lengths_Å": {"H122–Cl118": 5.53, "O121–H122": 0.96, "Si113–Cl118": 2.04, "H123–O107": 1.75, "O121–H101": 1.75}, "stiff_vibrations_per_cm": [1655, 3392, 3511, 3823], "bonded_neighbours_Å": {"H101": "O97 0.98", "O107": "H111 0.96, Si83 1.64", "Si113": "Cl119 2.03, Cl120 2.03, Cl118 2.04, Si115 2.36", "Cl118": "Si113 2.04", "O121": "H122 0.96, H123 0.98", "H122": "O121 0.96", "H123": "O121 0.98"}, "bader_charges_e": {"H101": 0.7, "O107": -1.5, "Si113": 2.25, "Cl118": -0.73, "O121": -1.32, "H122": 0.66, "H123": 0.69, "sum over the atoms from the gas": 0.04}, "hirshfeld_charges_e": {"H101": 0.11, "O107": -0.26, "Si113": 0.27, "Cl118": -0.1, "O121": -0.2, "H122": 0.18, "H123": 0.12}, "gap_eV": {"r²SCAN+rVV10": 5.87, "HSE06-D3(BJ)": 6.67}, "dipole_e_Å": 0.15}, {"state": "the path's start", "is": "a minimum", "energy_eV": -1.2, "lengths_Å": {"H109–O121": 1.61, "H122–Cl118": 4.51, "Si113–O105": 3.29, "O121–H122": 0.97, "O105–H109": 1.0, "Si113–Cl118": 2.02}}, {"state": "saddle 1", "is": "a saddle", "energy_eV": -1.02, "lengths_Å": {"H109–O121": 1.49, "H122–Cl118": 3.89, "Si113–O105": 2.31, "O121–H122": 0.97, "O105–H109": 1.03, "Si113–Cl118": 2.04}, "angles_deg": {"H122–O121–H109": 107, "O105–H109–O121": 176, "O121–H122–Cl118": 48, "Si113–Cl118–H122": 100, "H109–O105–Si113": 117, "Cl118–Si113–O105": 84}, "stiff_vibrations_per_cm": [1303, 1623, 2519, 3563, 3657], "bonded_neighbours_Å": {"O105": "H109 1.03, Si81 1.63", "H109": "O105 1.03", "Si113": "Cl118 2.04, Cl120 2.07, Cl119 2.09, Si115 2.34", "Cl118": "Si113 2.04", "O121": "H122 0.97, H123 0.97", "H122": "O121 0.97"}, "hirshfeld_charges_e": {"O105": -0.27, "H109": 0.1, "Si113": 0.29, "Cl118": -0.07, "O121": -0.23, "H122": 0.13}, "gap_eV": {"r²SCAN+rVV10": 4.97, "HSE06-D3(BJ)": 5.7}, "dipole_e_Å": -0.33}, {"state": "intermediate 1", "is": "a minimum", "energy_eV": -1.19, "lengths_Å": {"H109–O121": 1.06, "H122–Cl118": 3.79, "Si113–O105": 1.77, "O121–H122": 1.0, "O105–H109": 1.43, "Si113–Cl118": 2.07}}, {"state": "saddle 2", "is": "a saddle", "energy_eV": -0.88, "lengths_Å": {"H109–O121": 1.04, "H122–Cl118": 3.06, "Si113–O105": 1.76, "O121–H122": 1.0, "O105–H109": 1.47, "Si113–Cl118": 2.22}, "angles_deg": {"H122–O121–H109": 104, "O105–H109–O121": 174, "O121–H122–Cl118": 85, "Si113–Cl118–H122": 96, "H109–O105–Si113": 112, "Cl118–Si113–O105": 86}, "stiff_vibrations_per_cm": [1637, 1705, 2410, 2980, 3126], "bonded_neighbours_Å": {"O105": "Si81 1.63, Si113 1.76", "H109": "O121 1.04", "Si113": "O105 1.76, Cl119 2.11, Cl120 2.17, Cl118 2.22, Si115 2.36", "Cl118": "Si113 2.22", "O121": "H122 1.00, H123 1.01, H109 1.04", "H122": "O121 1.00"}, "bader_charges_e": {"O105": -1.6, "H109": 0.71, "Si113": 2.39, "Cl118": -0.74, "O121": -1.35, "H122": 0.72}, "hirshfeld_charges_e": {"O105": -0.28, "H109": 0.12, "Si113": 0.29, "Cl118": -0.16, "O121": -0.12, "H122": 0.15}, "gap_eV": {"r²SCAN+rVV10": 4.4, "HSE06-D3(BJ)": 5.07}, "dipole_e_Å": -0.93}, {"state": "intermediate 2", "is": "a minimum", "energy_eV": -1.34, "lengths_Å": {"H109–O121": 1.0, "H122–Cl118": 3.02, "Si113–O105": 1.66, "O121–H122": 1.06, "O105–H109": 1.69, "Si113–Cl118": 3.28}}, {"state": "intermediate 3", "is": "a minimum", "energy_eV": -1.36, "lengths_Å": {"H109–O121": 0.99, "H122–Cl118": 1.7, "Si113–O105": 1.63, "O121–H122": 1.11, "O105–H109": 3.02, "Si113–Cl118": 3.44}}, {"state": "saddle 3", "is": "a saddle", "energy_eV": -1.32, "lengths_Å": {"H109–O121": 1.0, "H122–Cl118": 1.56, "Si113–O105": 1.63, "O121–H122": 1.2, "O105–H109": 3.67, "Si113–Cl118": 3.63}, "angles_deg": {"H122–O121–H109": 109, "O105–H109–O121": 107, "O121–H122–Cl118": 174, "Si113–Cl118–H122": 97, "H109–O105–Si113": 109, "Cl118–Si113–O105": 65}, "stiff_vibrations_per_cm": [1452, 1679, 3183, 3664], "bonded_neighbours_Å": {"O105": "Si81 1.63, Si113 1.63", "H109": "O121 1.00", "Si113": "O105 1.63, Cl119 2.04, Cl120 2.05, Si115 2.36", "Cl118": "H122 1.56", "O121": "H123 0.97, H109 1.00, H122 1.20", "H122": "O121 1.20, Cl118 1.56"}, "hirshfeld_charges_e": {"O105": -0.3, "H109": 0.13, "Si113": 0.33, "Cl118": -0.21, "O121": -0.14, "H122": 0.08}, "gap_eV": {"r²SCAN+rVV10": 5.6, "HSE06-D3(BJ)": 6.48}, "dipole_e_Å": -0.59}, {"state": "the path's end", "is": "a minimum", "energy_eV": -1.57, "lengths_Å": {"H109–O121": 0.98, "H122–Cl118": 1.39, "Si113–O105": 1.62, "O121–H122": 1.47, "O105–H109": 4.46, "Si113–Cl118": 5.97}, "stiff_vibrations_per_cm": [1605, 1682, 3533, 3709], "bonded_neighbours_Å": {"O105": "Si113 1.62, Si81 1.63", "H109": "O121 0.98", "Si113": "O105 1.62, Cl120 2.03, Cl119 2.04, Si115 2.32", "Cl118": "H122 1.39", "O121": "H123 0.97, H109 0.98", "H122": "Cl118 1.39"}, "hirshfeld_charges_e": {"O105": -0.3, "H109": 0.13, "Si113": 0.33, "Cl118": -0.15, "O121": -0.21, "H122": 0.07}, "gap_eV": {"r²SCAN+rVV10": 5.94, "HSE06-D3(BJ)": 6.74}, "dipole_e_Å": -0.4}, {"state": "the surface after the step", "is": "a minimum", "lengths_Å": {"Si113–O105": 1.6}, "bonded_neighbours_Å": {"O105": "Si113 1.60, Si81 1.62", "Si113": "O105 1.60, Cl120 2.03, Cl119 2.04, Si115 2.33"}, "hirshfeld_charges_e": {"O105": -0.3, "Si113": 0.34}, "gap_eV": {"r²SCAN+rVV10": 6.13, "HSE06-D3(BJ)": 6.9}, "band_edges_from_the_vacuum_eV": {"r²SCAN+rVV10": {"highest_filled": -7.85, "lowest_empty": -1.72}, "HSE06-D3(BJ)": {"highest_filled": -8.4, "lowest_empty": -1.5}}, "dipole_e_Å": -0.03}, {"state": "the first leaving gas", "is": "a molecule of HCl", "lengths_Å": {"H122–Cl118": 1.28}, "stiff_vibrations_per_cm": [2971], "bonded_neighbours_Å": {"Cl118": "H122 1.28", "H122": "Cl118 1.28"}, "bader_charges_e": {"Cl118": -0.28, "H122": 0.28}, "hirshfeld_charges_e": {"Cl118": -0.11, "H122": 0.11}, "homo_lumo_gap_eV": {"r²SCAN+rVV10": 7.8, "HSE06-D3(BJ)": 8.31}}, {"state": "the second leaving gas", "is": "a molecule of H₂O", "lengths_Å": {"H109–O121": 0.96}, "stiff_vibrations_per_cm": [1632, 3778, 3882], "bonded_neighbours_Å": {"H109": "O121 0.96", "O121": "H109 0.96, H123 0.96"}, "bader_charges_e": {"H109": 0.61, "O121": -1.22}, "hirshfeld_charges_e": {"H109": 0.15, "O121": -0.31}, "homo_lumo_gap_eV": {"r²SCAN+rVV10": 7.19, "HSE06-D3(BJ)": 7.94}}]}, "structures": {"about": "Positions in Å of the reacting groups and the atoms that hold them, with the vacuum along +z. The slab is periodic in its plane, so two bonded atoms may be printed a cell apart. The minima and saddles are r²SCAN+rVV10's.", "the path's start": "Si81 5.10 12.22 12.85; O105 5.06 11.72 14.37; H109 4.43 11.02 14.71; Si113 6.38 13.81 16.53; Cl114 8.45 16.66 16.63; Si115 7.43 15.39 17.88; Cl116 6.08 16.46 18.95; Cl117 8.76 14.51 19.14; Cl118 5.28 12.51 17.61; Cl119 5.20 14.90 15.27; Cl120 7.90 12.84 15.56; O121 3.48 9.86 15.29; H122 2.62 10.08 14.90; H123 3.81 9.08 14.81", "saddle 1": "Si81 5.12 12.23 12.84; O105 5.10 11.83 14.42; H109 4.49 11.06 14.75; Si113 6.08 13.14 16.04; Cl114 8.34 15.90 16.29; Si115 7.19 14.62 17.47; Cl116 5.93 15.80 18.56; Cl117 8.48 13.70 18.75; Cl118 5.00 11.99 17.33; Cl119 4.99 14.64 15.09; Cl120 7.81 12.27 15.30; O121 3.61 9.92 15.14; H122 2.73 10.12 14.79; H123 3.94 9.13 14.69", "saddle 2": "Si81 5.17 12.28 12.84; O105 4.93 11.92 14.41; H109 4.26 10.66 14.77; Si113 5.19 12.96 15.81; Cl114 7.22 14.96 18.05; Si115 5.52 13.80 17.99; Cl116 4.00 15.02 18.63; Cl117 5.74 12.28 19.35; Cl118 3.08 12.54 16.33; Cl119 5.07 14.85 14.87; Cl120 7.22 12.21 15.86; O121 3.71 9.79 14.95; H122 2.80 10.02 14.61; H123 4.16 9.03 14.46", "saddle 3": "Si81 5.12 12.26 12.81; O105 5.17 11.63 14.31; H109 3.70 8.31 14.83; Si113 6.04 12.05 15.62; Cl114 7.84 10.62 18.30; Si115 5.95 10.67 17.53; Cl116 4.74 11.35 19.00; Cl117 5.47 8.73 17.05; Cl118 2.64 10.99 16.30; Cl119 5.51 13.94 16.18; Cl120 8.02 12.05 15.12; O121 2.81 8.44 15.25; H122 2.78 9.53 15.76; H123 2.18 8.50 14.50", "the path's end": "Si81 5.10 12.32 12.78; O105 4.95 11.72 14.28; H109 3.39 7.59 14.92; Si113 5.49 12.13 15.75; Cl114 4.64 11.97 19.21; Si115 3.99 11.41 17.37; Cl116 2.18 12.28 17.01; Cl117 3.79 9.38 17.32; Cl118 0.38 9.05 15.66; Cl119 5.64 14.16 15.94; Cl120 7.31 11.27 16.05; O121 2.55 7.24 15.26; H122 1.49 8.23 15.49; H123 2.17 6.70 14.55"}, "run_times": ["search for the step's paths with the learned potential PET-MAD and D3(BJ) (123 atoms): 12,137 s on 16 vCPUs (AMD EPYC).", "first guesses at the step's saddles with the learned potential PET-MAD and D3(BJ) (123 atoms): 507 s on 16 vCPUs (AMD EPYC).", "searches for saddles and their ends with a learned potential, and not DFT, 3 runs (123 atoms): 48 to 993 s each on one shared H100.", "relaxations with a learned potential, and not DFT, 2 runs (118 to 123 atoms): 33 to 36 s each on one shared H100.", "checks of the proposed structures with the learned potential PET-MAD and D3(BJ), 2 runs (123 atoms): 46 to 242 s each on 8 vCPUs (AMD EPYC, Intel Xeon).", "search for the lowest product with the learned potential PET-MAD and D3(BJ) (123 atoms): 412 s on 16 vCPUs (AMD EPYC).", "single points of a molecule or a capped cluster in HSE06-D3(BJ), ωB97M-V, r²SCAN+rVV10, in a triple-zeta basis, in PySCF, 6 runs (2 to 12 atoms): 9 to 141 s each on 8 vCPUs (AMD EPYC).", "single points of a molecule or a capped cluster in HSE06-D3(BJ), ωB97M-V, r²SCAN+rVV10, in a triple-zeta basis, in PySCF, 5 runs (17 atoms): 142 to 188 s each on 16 vCPUs (AMD EPYC, Intel Xeon)."]}